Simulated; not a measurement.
{"series": "RuCp2* → Ru(cyclo[CCHCHCHCH])(Cp)* + H* (Cp is cyclopentadienyl, C5H5) on Ru(10-15)", "what_changes": "the layer that covers the face", "about": "These values are gathered from the members' own records, and the series may have further members that aren't given here. A pair of members is compared in the methods that have both. The methods disagree on it if two put it in opposite orders, each by more than any stated margin, and it's otherwise too close to tell if one is within that margin. Signs are counted likewise. A percentage is null where the mean size is within the margin. Agreement between methods doesn't show that they're right.", "quantities": [{"quantity": "the top above the free molecule, in eV", "methods_and_checks": ["Plane-wave PAW DFT. rev-vdW-DF2 made the structures and vibrations, from starts that learned potentials proposed, and r²SCAN+rVV10, optB88-vdW and RPBE are single points on those structures. optB88-vdW is close kin to rev-vdW-DF2, so their agreement shows little. RPBE has no dispersion, so it binds large fragments too weakly, to the slab and to each other. A star marks what is adsorbed. Energies are electronic, with no zero-point energy unless they say so. PET-MAD ran with D3 dispersion. A covered cell keeps its whole layer, and no barrier to getting through that is counted. Against 15 barriers of small molecules on Ru, Rh, Ir and NiAl, derived from measurements (three are those of functionals that match molecular beams, one of them RPBE), the mean absolute error was 0.41 eV (46% of the mean size) in rev-vdW-DF2, 0.50 (55%) in r²SCAN+rVV10, 0.35 (39%) in optB88-vdW and 0.16 (18%) in RPBE. On average rev-vdW-DF2 put the 7 from the gas 0.56 eV (77%) too low, the 5 splittings on the surface 0.29 eV (31%) too low and the 3 recombinations 0.28 eV (22%) too high. In rev-vdW-DF2, 29 differences between them of over 0.2 eV (0.87 on average) were 58% off, and 86% had the right sign. So rev-vdW-DF2 missed our pass mark (0.2 eV and 25%, with differences under 50% off and 85% right in sign). RPBE met it. Trends between faces are barely tested. No measured case had a halogen, a precursor or a large ligand, or was on Mo or a silicide. That check is of clean faces. Among spectators only two values were checked, water's binding among O on Ru and CO's barrier to burning among O on Rh (with 0.44 of a layer, against the measured 0.5), and the mean absolute error was 0.18 eV (20% of the mean size) in rev-vdW-DF2, 0.33 (37%) in r²SCAN+rVV10, 0.18 (21%) in optB88-vdW and 0.27 (30%) in RPBE. These are too few for a pass."], "members": [{"member": "none", "rev-vdW-DF2": -3.35, "r²SCAN+rVV10": -3.7, "optB88-vdW": -3.15, "RPBE": -0.73}, {"member": "(Cp)*, 3 in the cell, or 1.8 a nm² (Cp is cyclopentadienyl, C5H5)", "note": "Its own record lists doubts.", "rev-vdW-DF2": -2.22, "r²SCAN+rVV10": -2.55, "optB88-vdW": -2.06, "RPBE": 1.04}, {"member": "CO*, 15 in the cell, or 8.9 a nm²", "note": "Its own record lists doubts.", "r²SCAN+rVV10": -1.28, "optB88-vdW": -0.51, "RPBE": 3.84}, {"member": "NH*, 15 in the cell, or 8.9 a nm²", "note": "Its own record lists doubts.", "rev-vdW-DF2": -0.19, "r²SCAN+rVV10": -0.38, "optB88-vdW": -0.28, "RPBE": 1.34}, {"member": "O*, 15 in the cell, or 8.9 a nm²", "note": "Its own record lists doubts. ", "rev-vdW-DF2": -1.41, "r²SCAN+rVV10": -2.02, "optB88-vdW": -1.32, "RPBE": 2.05}, {"member": "H*, 20 in the cell, or 11.8 a nm²", "note": "Its own record lists doubts.", "rev-vdW-DF2": -1.79, "r²SCAN+rVV10": -2.09, "optB88-vdW": -1.46, "RPBE": 1.15}]}]}